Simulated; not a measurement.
{"series": "Guests making the same hops into vacancies of amorphous WN, in which only the guest changes", "guest": "Al", "host": "amorphous WN", "what": "One Al atom on a site of W, hopping into a vacancy of that site's element beside it. A real glass needn't diffuse by vacancies, which can close up, above all when it's warm.", "method": "Plane-wave PAW DFT in our DFT code, in neutral cells at the host's own lattice, with a Gaussian smearing of 0.1 eV and no vibrational terms. r²SCAN relaxed the atoms to about 0.025 eV/Å, and ran climbing-image elastic bands to 0.06, at the one k-point (¼, ¼, ¼) and without the program's default test that a top has only one unstable direction. Its energies are single points with a search for lower electronic states, on a shifted 2×2×2 mesh, with a smooth cutoff centred on 510 eV, and are extrapolated to no smearing. PBEsol and RPBE have the same structures, scaled to the host's volume in that functional, with no relaxation or search of their own, so a very low barrier can come out negative. They start from r²SCAN's state, or for a foreign guest from V to Ni afresh, with a moment on it.", "search": "The learned potential PET-MAD-S 1.6 tried 24 random vacancies, each with up to three of its nearest like atoms. 24 stayed open at both ends of a hop with a barrier, and each took its easiest such hop. r²SCAN ran 12 of them for the host's own atom, and these are among those that it confirmed. So they aren't a fair sample of all its sites, and probably favour that atom over a guest. A guest starts from that atom's band. The potential also relaxed three bowed paths for it, and r²SCAN ran the lowest that went another way, if that was about as low. Other neighbours' hops, and the vacancy's way back round the guest, weren't tried.", "definitions": "The substitution energy is that of exchanging a host atom for the guest, with both elements as reservoirs. It and the binding count from any lower state to which the host relaxed once its atom was put back (host_settled_by_eV). A vacancy's formation energy is against its own element too. The binding is positive where the guest makes the vacancy cheaper to form. The barrier is the path's top over its start. The activation over the host's own atom is the guest's barrier, less that atom's on the same hop and less the binding. An element's reference is its crystal, relaxed in each functional: face-centred cubic Al; body-centred cubic W. A rate is (kT/h) exp(−barrier/kT), with that prefactor assumed, for a guest that is already at the start. It ignores the hop back, and so is no rate of diffusion. Neighbours lie within 0.45 Å of the sum of the two covalent radii. Charges and volumes are Bader's, and are null where the program warned of unstable basins at or beside the guest, and for Be, whose charges proved erratic. Moments are Hirshfeld's, and in a host that is otherwise no magnet a small one on the cell alone may be an artefact. atoms_near lists those within 3.6 Å of the guest, by their x, y and z from it in Å. band is at the one k-point, and gives each image's distance of the guest from its start in Å, and its energy in eV. Of the other bands, an unfinished one was usually stopped as too high, so its top is no saddle, and one to no well ends under 0.05 eV below its top. band's_warnings are the program's own codes. estimated_change_at_a_relaxed_volume_eV comes from the pressures and the bulk modulus, and isn't included in any value.", "lab_check": "This sort of host hasn't been checked. In metallic glasses, changes between guests in the main method's mean activation over the host's own atom missed those in measured activation energies of diffusion by 105% of their size.", "known_errors": "Sites differ, and one guest's barriers in one host scatter by a median 60% of their mean. A missed path leaves a barrier too high. Twice as many bowed paths from another seed moved 48 barriers by a mean of 0.000 eV (0.0% of their mean size). Going from the one k-point to the mesh moved 1309 barriers of voids and vacancies by a mean of 0.05 eV (5% of their mean size), and a 3×3×3 mesh then moved 16 voids' barriers by a mean of 0.02 eV (1% of their mean size). VASP's r²SCAN, on the same structures, differed from 23 barriers by a mean of 0.005 eV (0.5% of their mean size). The test of a top's order left 13 voids' barriers unchanged, 12 of them in metallic glasses. Three more, in trial cells of nitrides, gave no comparison, as the repeat found a lower start. No larger cell was tried.", "the_host": {"cells": "3 periodic cells with no surface, chosen from four or five for a low energy and no strong Bragg peak, though so small a cell can be partly ordered or demixed. Learned potentials quenched them from the melt (NEP89, under 1 GPa, at about 200 and 500 K/ps; PET-MAD-S 1.6 at about 300 K/ps), with springs to keep hot anions from pairing. The learned PET-MAD-S 1.6 annealed each briefly and kept whichever of 360 or more local disturbances, swaps of unlike atoms among them, lowered it, and r²SCAN relaxed it to about zero stress. Such a glass can still settle further, and a deposited film can be more porous, less pure or crystalline.", "atoms_in_a_cell": {"N": 56, "W": 56}, "in_r²SCAN_without_spin": {"density_g_cm3": 14.01, "one_cell's_rough_bulk_modulus_GPa": 280, "states_at_the_Fermi_level_per_eV_and_atom": 0.3, "mean_Bader_charges_e": {"N": -1.47, "W": 1.47}}}, "over_the_hops": {"on_W_sites": {"substitution_energy_eV": {"count": 4, "mean": {"r²SCAN": -0.72, "PBEsol": -0.38, "RPBE": -0.57}, "r²SCAN's_range": [-1.53, -0.27], "r²SCAN's_standard_error": 0.28, "methods'_agreement_beyond_0.05_eV": {"on_each_member's_sign": {"agree": 3, "disagree": 0, "too_close_to_tell": 1}, "on_each_pair's_order": {"agree": 5, "disagree": 0, "too_close_to_tell": 1}}}, "binding_to_the_vacancy_eV": {"count": 1, "mean": {"r²SCAN": -0.64, "PBEsol": -0.72, "RPBE": -0.59}, "methods'_agreement_beyond_0.05_eV": {"on_each_member's_sign": {"agree": 1, "disagree": 0}}}, "barrier_eV": {"count": 2, "mean": {"r²SCAN": 0.38, "RPBE": 0.38}, "r²SCAN's_range": [0.13, 0.63], "r²SCAN's_standard_error": 0.25, "methods'_agreement_beyond_0.05_eV": {"on_each_member's_sign": {"agree": 2, "disagree": 0}, "on_each_pair's_order": {"agree": 1, "disagree": 0}}}, "activation_over_the_host's_own_atom_eV": {"count": 1, "mean": {"r²SCAN": -0.98, "PBEsol": -0.92, "RPBE": -0.98}, "methods'_agreement_beyond_0.05_eV": {"on_each_member's_sign": {"agree": 1, "disagree": 0}}}}}, "hops": [{"hop": 1, "cell": 1, "between_sites_of": "W", "no_barrier": "The guest hardly rests at its start, as its path rises by under 0.05 eV, on the band or in the single points.", "no_binding": "The pair falls from its start with hardly any barrier, so that is no resting place.", "substitution_energy_eV": {"r²SCAN": -0.27, "PBEsol": 0.01, "RPBE": -0.21}, "barrier_of_the_host's_own_atom_eV": {"r²SCAN": 0.86, "PBEsol": 0.86, "RPBE": 0.79}, "vacancy's_formation_energy_with_no_guest_eV": {"PBEsol": 2.28, "RPBE": 1.37}, "in_r²SCAN": {"with_no_vacancy": {"distance_from_the_site_Å": 0.4, "neighbours": {"N": {"count": 4, "shortest_Å": 1.9, "mean_Å": 2.02}, "W": {"count": 8, "shortest_Å": 2.69, "mean_Å": 2.98}}, "charge_e": 2.4, "volume_Å³": 4.1, "moment_μB": 0.0}, "at_the_start": {"neighbours": {"N": {"count": 4, "shortest_Å": 1.86, "mean_Å": 2.0}, "W": {"count": 8, "shortest_Å": 2.7, "mean_Å": 3.0}}, "charge_e": 2.42, "volume_Å³": 4.1, "moment_μB": 0.0, "atoms_near": "N 1.03 0.06 -1.55; N 0.23 -0.69 1.85; N -1.50 -1.32 0.04; N 1.06 1.70 0.80; N -1.51 0.80 -1.91; W -2.62 0.65 -0.17; W 1.72 -1.91 1.26; W -1.61 0.11 2.44; W -0.74 2.53 1.46; W -1.03 -2.60 1.26; W 2.68 -1.04 -1.27; W 1.54 0.61 2.69; W 2.40 1.81 -0.99; N -1.81 2.66 -0.13; W -0.19 0.26 -3.36; W -0.79 2.74 -1.89; N -1.08 -1.72 -2.84; N 1.99 -2.81 -0.61"}}}, {"hop": 2, "cell": 1, "between_sites_of": "W", "no_barrier": "From both sites the guest relaxed to within 1 Å of one place, so it makes no hop between them.", "no_binding": "The guest's places with and without the vacancy are 2.1 Å apart, so the difference between two sites would count as binding.", "doubts": ["At the start, the guest lies over 1 Å from its place in the hop of the host's own atom."], "substitution_energy_eV": {"r²SCAN": -0.43, "PBEsol": -0.18, "RPBE": -0.32}, "barrier_of_the_host's_own_atom_eV": {"r²SCAN": 0.85, "PBEsol": 0.78, "RPBE": 0.73}, "vacancy's_formation_energy_with_no_guest_eV": {"r²SCAN": 1.59, "PBEsol": 1.97, "RPBE": 1.27}, "in_r²SCAN": {"with_no_vacancy": {"distance_from_the_site_Å": 0.7, "neighbours": {"N": {"count": 4, "shortest_Å": 1.92, "mean_Å": 2.07}, "W": {"count": 7, "shortest_Å": 2.86, "mean_Å": 2.98}}, "charge_e": 2.2, "volume_Å³": 5.5, "moment_μB": 0.0}, "at_the_start": {"neighbours": {"N": {"count": 3, "shortest_Å": 1.82, "mean_Å": 1.87}, "W": {"count": 3, "shortest_Å": 2.81, "mean_Å": 3.05}}, "charge_e": 2.21, "volume_Å³": 6.1, "moment_μB": 0.0, "atoms_near": "N 0.29 -0.92 1.55; N 0.25 -1.20 -1.43; N -1.76 0.74 0.05; W 0.11 0.34 -2.78; N -1.76 -2.24 0.04; W 0.76 2.91 -0.83; N 2.60 0.64 1.67; W 0.18 -2.93 1.30; N -0.14 3.09 1.13; W -1.85 2.72 0.10; W 1.67 2.38 1.75; W -0.60 -0.75 3.26; W -1.25 -2.24 -2.25; W -2.86 0.78 -1.73; N -1.87 0.70 2.81"}}}, {"hop": 3, "cell": 2, "between_sites_of": "W", "barrier_eV": {"r²SCAN": 0.13, "PBEsol": 0.13, "RPBE": 0.13}, "end_over_start_eV": {"r²SCAN": -0.95, "PBEsol": -0.85, "RPBE": -0.81}, "substitution_energy_eV": {"r²SCAN": -1.53, "PBEsol": -1.19, "RPBE": -1.2}, "binding_to_the_vacancy_eV": {"r²SCAN": -0.64, "PBEsol": -0.72, "RPBE": -0.59}, "activation_over_the_host's_own_atom_eV": {"r²SCAN": -0.98, "PBEsol": -0.92, "RPBE": -0.98}, "barrier_of_the_host's_own_atom_eV": {"r²SCAN": 1.75, "PBEsol": 1.77, "RPBE": 1.7}, "vacancy's_formation_energy_with_no_guest_eV": {"r²SCAN": 1.21, "PBEsol": 1.61, "RPBE": 0.85}, "log10_of_the_hop's_rate_per_s": {"100 °C": {"r²SCAN": 11.2, "PBEsol": 11.1, "RPBE": 11.1, "spread": 0.1}, "400 °C": {"r²SCAN": 12.2, "PBEsol": 12.1, "RPBE": 12.2, "spread": 0.1}}, "in_r²SCAN": {"with_no_vacancy": {"distance_from_the_site_Å": 0.4, "neighbours": {"N": {"count": 4, "shortest_Å": 1.86, "mean_Å": 1.91}, "W": {"count": 6, "shortest_Å": 2.82, "mean_Å": 3.05}}, "charge_e": 2.5, "volume_Å³": 3.8, "moment_μB": 0.0}, "at_the_start": {"neighbours": {"N": {"count": 4, "shortest_Å": 1.78, "mean_Å": 1.9}, "W": {"count": 4, "shortest_Å": 2.76, "mean_Å": 3.0}}, "charge_e": 2.5, "volume_Å³": 4.0, "moment_μB": 0.0, "atoms_near": "N -1.72 -0.18 -0.42; N 0.94 1.41 -0.83; N 1.53 -1.08 -0.26; N -0.21 0.99 1.75; N 0.28 -2.07 1.77; W 0.51 2.60 0.75; W 2.80 0.62 -0.50; W 2.12 -1.47 1.78; W -2.92 -1.34 0.16; N 2.41 0.46 2.22; W 1.44 -2.69 -1.52; N -2.61 -0.95 2.16"}, "at_the_top": {"neighbours": {"N": {"count": 3, "shortest_Å": 1.76, "mean_Å": 1.81}, "W": {"count": 4, "shortest_Å": 2.9, "mean_Å": 3.06}}, "charge_e": 2.47, "volume_Å³": 4.6, "moment_μB": 0.0, "atoms_near": "N -1.76 -0.07 0.01; N 0.96 1.48 -0.46; N 1.54 -1.02 0.18; N -0.26 1.14 2.28; W 2.81 0.70 -0.05; W 0.47 2.60 1.19; N 0.26 -2.02 2.23; W 1.43 -2.63 -1.09; W -2.93 -1.24 0.63; W 2.07 -1.38 2.22; N -0.13 0.13 -3.34; N -0.08 -3.54 -0.46; N -2.53 -2.38 -0.93"}, "moving_most_across_the_top": "the guest", "at_the_end": {"neighbours": {"N": {"count": 4, "shortest_Å": 1.83, "mean_Å": 1.88}, "W": {"count": 6, "shortest_Å": 3.13, "mean_Å": 3.21}}, "charge_e": 2.51, "volume_Å³": 3.8, "moment_μB": 0.0}, "jump_Å": 2.02, "neighbours_left_behind": 5, "other_atoms_that_moved_over_1_Å": [], "band": [[0.0, 0.0], [0.5, 0.13], [0.8, 0.0], [1.2, -0.28], [1.4, -0.42], [1.4, -0.44], [1.5, -0.35], [1.7, -0.22], [1.8, -0.57], [2.0, -0.9]], "moved_with_spin": false, "rise_in_the_cell's_pressure_from_start_to_top_GPa": -0.02, "estimated_change_at_a_relaxed_volume_eV": {"barrier": 0.0}}}, {"hop": 4, "cell": 3, "between_sites_of": "W", "no_binding": "The guest's places with and without the vacancy are 2.0 Å apart, so the difference between two sites would count as binding.", "doubts": ["At the start, the guest lies over 1 Å from its place in the hop of the host's own atom."], "barrier_eV": {"r²SCAN": 0.63, "RPBE": 0.62}, "end_over_start_eV": {"r²SCAN": 0.53, "PBEsol": 0.33, "RPBE": 0.55}, "substitution_energy_eV": {"r²SCAN": -0.65, "PBEsol": -0.18, "RPBE": -0.56}, "barrier_of_the_host's_own_atom_eV": {"r²SCAN": 1.4, "PBEsol": 1.37, "RPBE": 1.48}, "vacancy's_formation_energy_with_no_guest_eV": {"r²SCAN": 0.33, "PBEsol": 0.96, "RPBE": -0.12}, "log10_of_the_hop's_rate_per_s": {"100 °C": {"r²SCAN": 4.4, "PBEsol": 10.2, "RPBE": 4.5, "spread": 5.8}, "400 °C": {"r²SCAN": 8.4, "PBEsol": 11.7, "RPBE": 8.5, "spread": 3.3}}, "in_r²SCAN": {"with_no_vacancy": {"distance_from_the_site_Å": 0.3, "neighbours": {"N": {"count": 5, "shortest_Å": 1.86, "mean_Å": 1.97}, "W": {"count": 4, "shortest_Å": 2.56, "mean_Å": 2.89}}, "charge_e": 2.5, "volume_Å³": 3.5, "moment_μB": 0.0}, "at_the_start": {"neighbours": {"N": {"count": 5, "shortest_Å": 1.87, "mean_Å": 1.96}, "W": {"count": 3, "shortest_Å": 3.03, "mean_Å": 3.04}}, "charge_e": 2.52, "volume_Å³": 3.6, "moment_μB": 0.0, "atoms_near": "N 0.64 1.64 0.64; N 1.13 -0.14 -1.50; N -1.55 0.40 -1.03; N -1.23 -1.03 1.08; N 1.33 -0.86 1.53; W 0.05 -2.56 1.62; N 1.15 -2.79 -0.26; W 2.48 0.91 1.52; W -2.99 -0.29 0.53; N -0.74 -2.14 -2.41; W 0.06 2.33 2.40; W -2.03 -0.45 -2.73; W 0.61 -0.86 -3.29; W 2.98 0.22 -1.79; W 0.90 -0.24 3.42; W 0.95 3.41 -0.47"}, "at_the_top": {"neighbours": {"N": {"count": 5, "shortest_Å": 1.85, "mean_Å": 2.02}, "W": {"count": 5, "shortest_Å": 2.85, "mean_Å": 3.06}}, "charge_e": 2.52, "volume_Å³": 3.8, "moment_μB": 0.0}, "moving_most_across_the_top": "the guest", "at_the_end": {"neighbours": {"N": {"count": 5, "shortest_Å": 1.88, "mean_Å": 1.95}, "W": {"count": 5, "shortest_Å": 2.83, "mean_Å": 2.96}}, "charge_e": 2.53, "volume_Å³": 3.6, "moment_μB": 0.0}, "jump_Å": 1.28, "neighbours_left_behind": 3, "other_atoms_that_moved_over_1_Å": [], "band": [[0.0, 0.0], [0.0, 0.05], [0.1, 0.16], [0.1, 0.18], [0.1, 0.18], [0.1, 0.13], [0.2, 0.14], [0.6, 0.51], [0.9, 0.71], [1.2, 0.66], [1.3, 0.57]], "moved_with_spin": false, "rise_in_the_cell's_pressure_from_start_to_top_GPa": -1.37, "estimated_change_at_a_relaxed_volume_eV": {"barrier": -0.03}}}], "run_times": ["r²SCAN relaxations and elastic bands in our DFT code, for a hop into a vacancy, 8 runs (111 atoms): 19 to 61 s each on one H200.", "searches for lower electronic states, and single points in r²SCAN, PBEsol and RPBE, in our DFT code, 13 runs (111 to 112 atoms): 28 to 101 s each on one H200.", "a search for paths on the learned potential PET-MAD-S 1.6, 4 runs (111 atoms): 112 to 944 s each on 4 vCPUs (AMD EPYC).", "r²SCAN relaxations in our DFT code, of a guest on the host's site, 4 runs (112 atoms): 174 to 214 s each on 8 vCPUs (AMD EPYC).", "r²SCAN relaxation of an element's crystal in our DFT code, 2 runs (1 atoms): 6 to 9 s each on 8 vCPUs (AMD EPYC).", "PBEsol relaxation of an element's crystal in our DFT code, 2 runs (1 atoms): 5 to 7 s each on 8 vCPUs (AMD EPYC).", "RPBE relaxation of an element's crystal in our DFT code, 2 runs (1 atoms): 6 to 8 s each on 8 vCPUs (AMD EPYC).", "searches for lower electronic states, and single points in r²SCAN, PBEsol and RPBE, in our DFT code, 2 runs (112 atoms): 30 to 36 s each on one H100."]}